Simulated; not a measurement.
{"formula": "Zn0.109Cd0.891S", "space_group": "F-43m", "property": "random alloy", "of": {"alloy": "Zn1-xCdxS", "x": 0.891}, "method": {"name": "r²SCAN on a special quasirandom cell of 110 atoms, at 0 K and without the entropy of mixing; the gap is HSE06's without spin–orbit coupling, self-consistent on one k-point, plus what a dense mesh adds in the end members, and with degenerate band edges averaged", "program": "The DFT code, and icet 4.0 for the arrangement", "known_error": "In our tests on 14 alloys of tetrahedral semiconductors, the gap (with spin–orbit coupling, where that was calculated) was on average 0.2 eV narrower than the measured one (mostly at low temperature); outside the nitrides the bowing was on average 0.1 eV off, and usually too small; and six alloys' interaction parameters lay on average 0.03 eV from those fitted to phase diagrams, usually above."}, "notes": ["The distances are means over each shared site's 4 nearest atoms.", "The formation energy is relative to hcp Cd, hcp Zn and orthorhombic S₈.", "Our list of phases has no other structure of this formula, so none was compared."], "values": {"band_gap_eV": 2.19, "band_gap_with_spin_orbit_eV": 2.18, "gap_type": "direct", "valence_top_at": "Γ", "conduction_bottom_at": "Γ", "bowing_at_this_x_eV": 0.55, "end_members_gaps_in_this_structure_eV": {"ZnS": 3.38, "CdS": 2.11}, "mixing_energy_meV_per_atom": 5.4, "interaction_parameter_eV_per_shared_site": 0.112, "formation_energy_eV_per_atom": -0.82, "density_g_per_cm3": 4.69, "volume_Å3_per_atom": 24.66, "volume_above_vegards_law_percent": -0.2, "mean_nearest_neighbour_distances_Å": {"Zn–S": 2.36, "Cd–S": 2.54}}, "structure": {"cell": {"a": 5.822}, "sites": [[{"Zn": 0.109, "Cd": 0.891}, "4a", 0, 0, 0], ["S", "4c", 0.25, 0.25, 0.25]], "relaxed_in": "r²SCAN", "starting_structure": "one between the relaxed ZnS and CdS, both begun in the structure of ZnS, which is a measured one from the Crystallography Open Database"}, "ground_state": {"method": "r²SCAN", "program": "dft", "energy_above_hull_meV_per_atom": 8}, "notes_on_the_results": {"notes": ["The structure is the supercell's average, in ZnS's symmetry, and the atoms lie up to 0.25 Å from its sites. A learned potential took the relaxation's first steps, and DFT finished it."]}, "run_times": {"this_property": ["r²SCAN single point, 6 runs (2 atoms): from 1 s (9×9×9 k-mesh) to 9 s (440 k-points) on 4 vCPUs, summing to 27 s.", "r²SCAN relaxation, 2 runs (2 atoms, 6×6×6 k-mesh): 2 s (3 steps) and 3 s (4 steps) on 4 vCPUs.", "r²SCAN relaxation (110 atoms, 2×2×2 k-mesh, 3 steps): 29 min on 16 vCPUs (AMD EPYC).", "r²SCAN single point with band energies, 6 runs (2 atoms): from 1 s (6×6×6 k-mesh, bands at 2 k-points) to 4 s (55 k-points, bands at 2 k-points) on 4 vCPUs, summing to 12 s.", "r²SCAN single point with band energies (110 atoms, 1 k-point, bands at 1 k-point): 2.5 min on 16 vCPUs (AMD EPYC).", "The learned potential PET-MAD, first guess at the structure, which DFT may not use (2 atoms): 12 s on 4 vCPUs (Intel Xeon).", "The learned potential PET-MAD, relaxations of the shaken end members, with the choice of their supercell (110 atoms): 82 s on 4 vCPUs (AMD EPYC).", "HSE06 single point with band energies, 4 runs (2 atoms, bands at 2 k-points): from 10 s (6×6×6 k-mesh) to 14 s (55 k-points) on 16 vCPUs, summing to 47 s.", "icet and the learned potential PET-MAD, search for a special quasirandom structure, and its relaxation to start DFT from (110 atoms): 35 s on 4 vCPUs (Intel Xeon).", "r²SCAN+SOC single point with band energies, 2 runs (2 atoms, 55 k-points, bands at 2 k-points): 10 to 11 s each on 4 vCPUs (AMD EPYC).", "HSE06 single point with unfolded bands (110 atoms, 1 k-point, bands at 1 k-point): 18 min on 32 vCPUs (AMD EPYC).", "Together these used 18 vCPU-hours.", "Its runs, timed or not, include those on its pure end members."]}}